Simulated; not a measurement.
{"formula": "Bi4V2O11", "space_group": "P2/c", "property": "relaxed structure and formation energy", "method": {"name": "r²SCAN", "program": "dft", "known_error": "On oxides and halides in our tests, it missed measured formation enthalpies by 0.07 eV per atom and volumes by 1% on average. Its competing phases and elements may have used any of our builds. Put on one zero, their energies agreed within 0.13 meV per atom in nine of ten, but about one magnetic run in fifty ended in another state."}, "notes": ["A learned potential took the relaxation's first steps, and DFT finished it. No distortion of lower symmetry was looked for, except any that an order of spins or orbitals brings, so the crystal may be unstable against one.", "The values with spin–orbit coupling rest on a further run, with no atom moved. All the others leave it out. In our tests on four compounds of Pb, formation energies lay 0.12 eV per atom below measured enthalpies on average without the coupling, and 0.03 below with it.", "The hull is built from a list of measured and predicted phases of these elements, in the same method. Most of those were relaxed by a learned potential and then loosely by DFT, which in a few left the potential's cell as it was.", "In our tests the cohesive energies of 22 transition metals missed by 0.4 eV per atom on average, and a compound carries its elements' errors in proportion.", "Without spin–orbit coupling, which lowers free atoms of Tl, Pb, Bi and Po, the cohesive energy is too high.", "A label such as Bi1 counts that element's sites, in the structure's order.", "The formation energy is relative to rhombohedral Bi, bcc V and O₂ molecules.", "With spin–orbit coupling a gap in r²SCAN is usually too narrow, so it needn't be nearer the real one than the gap without."], "caution": "Some of these results are doubtful; see the notes after them.", "values": {"formation_energy_eV_per_atom": -1.859, "energy_above_hull_meV_per_atom": 28, "cohesive_energy_eV_per_atom": 4.78, "band_gap_eV": 2.37, "gap_is_direct": false, "least_direct_gap_eV": 2.39, "density_g_per_cm3": 7.54, "volume_Å3_per_atom": 14.43, "magnetic_order": "none", "formation_energy_with_spin_orbit_eV_per_atom": -1.741, "band_gap_with_spin_orbit_eV": 2.26, "least_direct_gap_with_spin_orbit_eV": 2.28, "dimensions_of_bonding": 3, "is_polar": false, "nearest_neighbours_Å": {"V–O": 1.68, "Bi–O": 2.19}, "neighbours": {"Bi1 and Bi2": "7 O at 2.19 to 2.68 Å", "V": "4 O (2 at 1.68, 1 at 1.72 and 1 at 1.83 Å) [VO₄ tetrahedron, angles 102 to 114°]", "O1": "2 V at 1.83 Å (180° apart)", "O2": "4 Bi (2 at 2.34 and 2 at 2.42 Å)", "O3 and O5": "4 Bi at 2.27 to 2.41 Å", "O4": "4 Bi (2 at 2.19 and 2 at 2.52 Å, the nearest two 111° apart)", "O6, O7 and O8": "1 V at 1.68 to 1.72 Å and 2 Bi at 2.49 to 2.68 Å"}, "shortest_distances_of_other_pairs_Å": {"Bi–V": 3.52, "Bi–Bi": 3.6, "V–V": 3.66}, "lowest_mixture_of_other_formulas": [{"formula": "BiVO4", "space_group": "I4_1/a", "share_of_atoms": 0.642, "formation_energy_eV_per_atom": -2.116, "structure_is_from": "the Materials Project"}, {"formula": "Bi24V2O41", "space_group": "P222", "share_of_atoms": 0.358, "formation_energy_eV_per_atom": -1.446, "structure_is_from": "the Materials Project"}], "energy_above_that_mixture_meV_per_atom": 18}, "structure": {"cell": {"a": 5.587, "b": 5.639, "c": 15.587, "beta": 92.8}, "sites": [["Bi", "4g", 0.2301, 0.303, 0.17], ["Bi", "4g", 0.2784, 0.2102, 0.8302], ["V", "4g", 0.2302, 0.2276, 0.4897], ["O", "2a", 0, 0, 0], ["O", "2e", 0, 0.0452, 0.25], ["O", "2e", 0, 0.5387, 0.25], ["O", "2f", 0.5, 0.0108, 0.25], ["O", "2f", 0.5, 0.522, 0.25], ["O", "4g", 0.108, 0.4418, 0.4273], ["O", "4g", 0.348, 0.3348, 0.5857], ["O", "4g", 0.4392, 0.1183, 0.4269]], "relaxed_in": "r²SCAN", "before_relaxation": {"source": "a calculated one from the Alexandria database", "space_group": "P2/c", "cell": {"a": 5.64, "b": 5.689, "c": 15.848, "beta": 92.92}, "sites": [["Bi", "4g", 0.2316, 0.3051, 0.1704], ["Bi", "4g", 0.2779, 0.2084, 0.8297], ["V", "4g", 0.2316, 0.2289, 0.4889], ["O", "2a", 0, 0, 0], ["O", "2e", 0, 0.0459, 0.25], ["O", "2e", 0, 0.5432, 0.25], ["O", "2f", 0.5, 0.0181, 0.25], ["O", "2f", 0.5, 0.5284, 0.25], ["O", "4g", 0.1058, 0.4438, 0.4255], ["O", "4g", 0.3533, 0.3406, 0.5841], ["O", "4g", 0.4425, 0.1179, 0.4255]]}}, "notes_on_the_results": {"notes": ["Through its 7 O, each Bi shares edges with 7 Bi, and corners with 1 Bi and 3 V. Through its 4 O, V shares corners with 6 Bi and 1 V (V–O–V 180°).", "Such an estimate is often off by about 10 meV per atom. The estimate rests on a structure that a learned potential relaxed, and DFT didn't.", "Another structure of this formula, one from the Materials Project in space group P2_1/c, lies 22 meV per atom below the crystal. That structure has a formation energy of −1.881 eV per atom and 14.4 Å³ per atom, and is listed with 34 atoms in its primitive cell. On its own mesh of k-points, that structure's gap is 2.7 eV in r²SCAN.", "No moments survive from a start with parallel spins.", "The band gap is indirect, from a point near k = (0.27, 0.5, 0.11) to the zone-boundary point k = (0, 0.5, 0). The least direct gap lies at the zone-boundary point k = (0, 0.5, 0). Here k is in the reciprocal axes of the conventional cell.", "Its band edges weren't searched for again with spin–orbit coupling, so its gap with that may be too wide.", "Without spin–orbit coupling, a wide gap in r²SCAN of an oxide of Bi is typically within about 10% of the measured edge of absorption."]}, "run_times": {"relaxation_and_ground_state": ["The learned potential PET-OMat, first guess at the structure, which DFT may not use (34 atoms): 7 s on 4 vCPUs (AMD EPYC).", "r²SCAN single point, 2 runs (34 atoms): 14 s (18 k-points, spin-polarised) and 14 s (105 k-points) on 16 vCPUs (Intel Xeon).", "r²SCAN single point (34 atoms, 12 k-points): 14 s on 4 vCPUs (Intel Xeon).", "r²SCAN relaxation (34 atoms, 18 k-points, 6 steps): 8 s on 16 vCPUs (AMD EPYC).", "r²SCAN single point with band energies, 4 runs (34 atoms, 18 k-points): from 9 s to 14 s (both of those: bands at 11 k-points) on 16 vCPUs, summing to 47 s.", "r²SCAN+SOC single point with band energies (34 atoms, 12 k-points, bands at 13 k-points): 19 s on 16 vCPUs (AMD EPYC).", "Together these used 29 vCPU-minutes."]}}